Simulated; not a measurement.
{"formula": "BaLaIn4", "space_group": "F-43m", "property": "optical response and colour of a metal", "method": {"name": "r²SCAN", "program": "dft", "known_error": "In our tests on 21 metals, its reflectance near 633 nm missed the measured one by 4 percentage points in the median, but by 19 to 28 in copper, TiN and AuAl₂, and in an earlier test by 38 in VN."}, "notes": ["The spectrum is that of independent particles, without local fields or spin–orbit coupling. The free electrons' damping isn't calculated, but taken as 0.1 eV. The transitions between bands are smeared by 0.1 eV, and their lifetimes, which would smooth peaks and dips, are left out.", "A reflectance is a flat surface's at normal incidence, and the colour is that of its mirror reflection in daylight. They and ε are means over polarisations. The film is free-standing and has that mean ε, and the sunlight is AM1.5G. The sphere is far smaller than the wavelength, and a value for a range is a mean over photon energy. The dip is the lowest clear local minimum from 390 to 750 nm, and its place is only rough.", "r²SCAN misplaces the f levels of La, so the transitions from or to them are unreliable.", "The lowest plasmon is taken as the first energy at which ε₁ rises through zero with an ε₂ under 2, or under 5 if that zero is sharp. The strongest peak of energy loss can lie far higher. Over 8 eV ε₁ often grazes zero, so the plasmon can be many eV wide, and another zero could have counted. Its energy hasn't been tested against measurement."], "structure": {"cell": {"a": 8.856}, "sites": [["Ba", "4a", 0, 0, 0], ["La", "4c", 0.25, 0.25, 0.25], ["In", "16e", 0.6247, 0.6247, 0.6247]], "relaxed_in": "r²SCAN", "starting_structure": "a calculated one from the Alexandria database"}, "values": {"unscreened_plasma_energy_of_free_electrons_eV": 3.9, "lowest_plasmon_eV": 10.98, "interband_onset_eV": null, "reflectance_percent": {"450 nm": 60, "550 nm": 57, "633 nm": 53, "650 nm": 54}, "permittivity_at_633_nm": {"ε1": -0.99, "ε2": 18}, "dip_in_reflectance": {"wavelength_nm": 610, "reflectance_percent": 52}, "interband_ε2": {"0.5 eV": 60, "0.75 eV": 59, "1 eV": 54, "1.25 eV": 40, "1.5 eV": 24, "2 eV": 18, "3 eV": 16, "5 eV": 4.5}, "plasmonic_quality_−ε1/ε2_at_633_nm": 0.06, "colour_CIELAB": {"L*": 80, "a*": -2, "b*": -4, "C*": 4}, "sunlight_absorbed_by_an_opaque_piece_percent": 37, "daylight_through_a_10_nm_film_percent": 20, "absorption_of_a_small_sphere_in_water_um2_per_um3": {"400 to 700 nm": 14, "700 to 1350 nm": 4.6}, "mean_interband_ε2_from_800_to_2500_nm": 47}, "ground_state": {"method": "r²SCAN", "program": "dft", "energy_above_hull_meV_per_atom": 90, "magnetic_order": "none"}, "notes_on_the_results": {"notes": ["The mean ε₁ first rises through zero at 0.62 eV, but with an ε₂ of 54 that is too damped to count as a plasmon. The lowest zero that is sharp, or has little loss, is the plasmon at 10.98 eV.", "Up to 8 eV, the mean ε₂ of the transitions between bands has local peaks of 65 at 0.8 eV and 22 at 2.3 eV. It is already over 1 at 0.3 eV, the lowest energy that is looked at, so no onset is given. A clear window, in which it stays under 1 just above the plasmon, is looked for only where the plasmon lies under 5 eV.", "The absorption of a small sphere of it in water has no strong, clear peak between 0.5 and 5 eV, but rises to 107 μm² per μm³ by 5 eV. The sphere's plasmon needs ε₁ near −3.5 and a small ε₂."]}, "run_times": {"this_property": ["r²SCAN single point with independent-particle optics (6 atoms, 7×7×7 k-mesh, 103 bands, k·p interpolation between the k-points): 33 s on 4 vCPUs (AMD EPYC)."]}}